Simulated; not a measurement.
{"property": "core-level binding energies and their shifts (XPS)", "surface": "bare 4H-SiC(11-20)", "species": "InMe3 (trimethylindium), after a reaction on the surface. It is split into CH3In (bonded to the surface's C and Si), CH3 (bonded to the surface's Si) and CH3 (bonded to the surface's C). Within the adsorbate 2 In–C bonds opened.", "structure_from": "r²SCAN+rVV10 in our DFT code relaxed it, after a search with a learned potential. That search was for the whole adsorbate and met this product on the way, so other products may lie lower, and the barrier to it wasn't calculated. In that functional it lies at -5.30 eV from the clean slab and the free adsorbate.", "series": ["Core levels of the products of the adsorption of the compounds MMe3 on bare 4H-SiC(11-20), changing the central atom M", "Core levels of the products of the adsorption of InMe3 on the bare nonpolar faces of hexagonal semiconductors, changing the compound"], "slab": "The slab was cut from the bulk crystal, with 7 atomic layers and a bare, relaxed back. The lowest 3 are held. The best arrangements from annealing with the learned potential PET-MAD-S were at most 0.01 eV lower in DFT. Here its cell has 56 Si, 59 C, In and 9 H in all, on 1.07 nm², which makes 0.93 of the added species per nm².", "definition": "A binding energy is the energy that takes one electron out of that atom's core shell, with the other electrons relaxed and the nuclei held, as in the main line of an X-ray photoelectron spectrum (XPS). It counts from the clean face's vacuum level, with the substrate's own lines held where they are on the clean face, as spectra are aligned in practice. A measured spectrum counts from the sample's Fermi level, and so lies several eV lower, so it's the distances between the lines here, the substrate's included, that compare with one. A shift is this line less the other, so that a positive one is a higher binding energy. Its initial-state part is the change in the depth of the shell's Kohn–Sham level without a hole, and its final-state part is the rest, which is negative where the hole is better screened. Satellites, multiplets and vibrations are left out.", "method": "Plane-wave PAW DFT in VASP 6.6.1, in r²SCAN, HSE06 and PBEsol, all on that one structure, with a cutoff of 450 eV, real-space projectors, Gaussian smearing of 0.05 eV, a shifted 2×2 mesh, and the Coulomb kernel cut off across the vacuum. The PAW files are Si_GW, C, In_d and H. Each energy is the difference of two self-consistent total energies, with and without the hole (ΔSCF). The hole is spherical and has no spin, and the rest of the core is frozen. The runs have no spin. The electron leaves the slab. Our own classical correction turns the thin slab, with a hole in every cell, into a thick solid with one hole. It treats the hole as a charge in a layered dielectric (after Komsa and Pasquarello, Phys. Rev. Lett. 110, 095505, 2013), whose permittivity is the slab's own answer to a field in r²SCAN. With a hole the bands' fillings are held, with few or no empty bands, so VASP's warnings of too few bands and of their order are expected. The energy is minimised until a step gains under 3 meV, or for at most 16 steps (twice, if those still gain over 30), in PBEsol from the ground state's orbitals, and then in each other functional from the last one's. That aims at the state which grows out of the ground state, though where the hole pulls an empty level down, electrons can drift into it. HSE06 took one point of that mesh, plus r²SCAN's change from there to the whole mesh. Charges are Bader's, from critic2, and count the hole's own. They're only a rough guide to a shift, since a hole makes its atom's basin swell, and the border between two atoms of one element moves easily. So a species' gain of Bader electrons overstates what the hole draws from the slab, most of all where its atom is bonded to the surface. A bond here is a distance within about 0.4 Å of the sum of two covalent radii.", "scale": "The calculation gives only differences, so each functional is made to match one measured line of each element, which no shift depends on: In 3d5/2 at 443.9 eV from the Fermi level in indium (as given by the X-Ray Data Booklet), with HSE06 made to match r²SCAN on InMe3 gas instead; C 1s at 290.84 eV in CH4 gas (as given by Wang and Chong, 2025); Si 2p3/2 at 107.1 eV in SiH4 gas (our estimate from the 107.3 eV that Ozaki et al., 2016 give for Si 2p, which we take for the doublet's centre). ", "known_errors": "Our lab check was on bare and ended faces of Si, Ge, diamond and SiC, small organic molecules on Si and Ge, and bare III–V faces. r²SCAN missed 31 measured shifts between two lines of one element in one sample by 0.12 eV on average, or 25% of their mean size (HSE06 by 0.12 eV and PBEsol by 0.14 eV), and by 0.6 at most, and had the right sign in 24 of the 25 of 0.2 eV or more. It missed 6 distances between lines of unlike elements by 0.17 eV on average, or 0.06% (HSE06 by 0.16 eV and PBEsol by 0.24 eV), and by 0.3 at most. In a change of those from one species or surface to another it missed by 0.23 eV, or 25% of the changes' mean size. That met our own marks. It had no case like this one, with such a species on this sort of substrate, so these values' errors may be larger. The scale of In is set in a metallic crystal, and carries over to other materials less well. On such scales r²SCAN's binding energies of gases were off from measurements by -0.1 to +0.1 eV for Sn, -1.2 to -0.3 eV for Ti, -1.1 to -0.3 eV for Cr, +0.3 to +0.4 eV for Fe and +0.2 to +0.9 eV for Co (at most 0.3%), and no other element was tested. A distance between such a line and another element's has that error too, and shifts between like compounds should be surer. On the molecules by which we chose the PAW files, r²SCAN's shifts differed on average from those of all-electron PySCF, whose whole core relaxes, by 0.04 eV for In (2%; 3 molecules; 0.08 eV in the final-state part alone), 0.05 eV for C (1%; 10 molecules; 0.03 eV in the final-state part alone) and 0.18 eV for Si (7%; 6 molecules; 0.11 eV in the final-state part alone). In tests on a few insulators and semiconductors, a line moved by 0.03 eV on average and 0.16 at most with the holes twice as far apart, at the same coverage (21 holes, in PBEsol); by 0.03 eV on average and 0.10 at most with a thicker slab (9 holes, in PBEsol); by 0.01 eV on average and 0.08 at most with a finer k-mesh (15 holes, in PBEsol); by 0.03 eV on average and 0.13 at most with a cutoff of 600 eV and exact projectors (9 holes, in r²SCAN). Between our thin slabs of one compound, the distance of the substrate's own lines from each other varies by up to about 0.4 eV (0.7 in SrTiO₃). No shift of a surface species from a free molecule was checked against measurements, and such a one also has the error of the face's vacuum level. The lines are for this coverage, and include the field of the species in the other cells. In three PBEsol tests outside metals, a quarter of the coverage moved a line by 0.14 to 0.37 eV, or 14 to 27% of the species' change to the vacuum level. A line also depends on its structure: bonds 0.02 Å shorter moved one molecule's Hf 4f by 0.22 eV.", "substrate": {"about": "Its own lines are of a hole on one atom near the clean slab's middle, which is only 5 Å under its outermost atoms, moved by their initial-state shifts to the mean of that element's atoms there.", "binding_energy_eV": {"Si 2p3/2": {"r²SCAN": 105.53, "HSE06": 105.56, "PBEsol": 105.57}, "C 1s": {"r²SCAN": 287.81, "HSE06": 287.9, "PBEsol": 288.1}}, "standard_deviation_of_those_atoms'_levels_in_r²SCAN_eV": {"Si": 0.1, "C": 0.08}, "electronic_permittivity_in_the_slab's_middle_in_r²SCAN": 7.3, "change_of_the_vacuum_level_from_the_clean_face's_in_r²SCAN_eV": -0.62}, "lines": [{"line": "In 3d5/2", "atom": "In1", "which_is": "In in CH3In, bonded to C, and to C and Si of the surface", "atoms_like_it_with_itself": 1, "bond_lengths_ang": {"C": [2.15], "surface C": [2.48], "surface Si": [2.59]}, "height_over_the_clean_face's_outermost_heavy_atom_ang": 1.6, "binding_energy_eV": {"r²SCAN": 449.5, "HSE06": 449.5, "PBEsol": 449.46}, "shifts": [{"from": "free InMe3's In bonded to 3 C", "eV": {"r²SCAN": -0.99, "HSE06": -1.0, "PBEsol": -1.04}, "initial-state_part_in_r²SCAN_eV": 1.14, "final-state_part_in_r²SCAN_eV": -2.13}], "in_r²SCAN": {"bader_charge_without_and_with_the_hole_e": [0.88, 1.04], "species'_gain_of_bader_electrons_with_the_hole": 0.62, "correction_for_the_hole's_images_already_included_eV": 3.1}}, {"line": "C 1s", "atom": "C2", "which_is": "C in CH3, bonded to 3 H, and to Si of the surface", "atoms_like_it_with_itself": 1, "bond_lengths_ang": {"H": [1.09, 1.09, 1.09], "surface Si": [1.89]}, "height_over_the_clean_face's_outermost_heavy_atom_ang": 1.7, "binding_energy_eV": {"r²SCAN": 288.7, "HSE06": 288.7, "PBEsol": 288.76}, "shifts": [{"from": "the substrate's own line", "eV": {"r²SCAN": 0.89, "HSE06": 0.8, "PBEsol": 0.66}, "initial-state_part_in_r²SCAN_eV": -0.3, "final-state_part_in_r²SCAN_eV": 1.19}, {"from": "free InMe3's C bonded to 3 H and In", "eV": {"r²SCAN": -0.65, "HSE06": -0.69, "PBEsol": -0.71}, "initial-state_part_in_r²SCAN_eV": 0.66, "final-state_part_in_r²SCAN_eV": -1.31}], "in_r²SCAN": {"bader_charge_without_and_with_the_hole_e": [-0.75, -1.37], "species'_gain_of_bader_electrons_with_the_hole": 0.26, "correction_for_the_hole's_images_already_included_eV": 3.17}}, {"line": "C 1s", "atom": "C3", "which_is": "C in CH3, bonded to 3 H, and to C of the surface", "atoms_like_it_with_itself": 1, "bond_lengths_ang": {"H": [1.09, 1.1, 1.1], "surface C": [1.54]}, "height_over_the_clean_face's_outermost_heavy_atom_ang": 1.3, "binding_energy_eV": {"r²SCAN": 289.93, "HSE06": 289.95, "PBEsol": 289.93}, "shifts": [{"from": "the substrate's own line", "eV": {"r²SCAN": 2.13, "HSE06": 2.06, "PBEsol": 1.83}, "initial-state_part_in_r²SCAN_eV": 1.01, "final-state_part_in_r²SCAN_eV": 1.12}, {"from": "free InMe3's C bonded to 3 H and In", "eV": {"r²SCAN": 0.58, "HSE06": 0.57, "PBEsol": 0.45}, "initial-state_part_in_r²SCAN_eV": 1.97, "final-state_part_in_r²SCAN_eV": -1.39}], "in_r²SCAN": {"bader_charge_without_and_with_the_hole_e": [-0.07, -1.1], "species'_gain_of_bader_electrons_with_the_hole": 0.55, "correction_for_the_hole's_images_already_included_eV": 3.08}}, {"line": "C 1s", "atom": "C4", "which_is": "C in CH3In, bonded to 3 H and In", "atoms_like_it_with_itself": 1, "bond_lengths_ang": {"H": [1.09, 1.09, 1.09], "In": [2.15]}, "height_over_the_clean_face's_outermost_heavy_atom_ang": 3.4, "binding_energy_eV": {"r²SCAN": 288.83, "HSE06": 288.88, "PBEsol": 288.94}, "shifts": [{"from": "the substrate's own line", "eV": {"r²SCAN": 1.02, "HSE06": 0.98, "PBEsol": 0.83}, "initial-state_part_in_r²SCAN_eV": 0.08, "final-state_part_in_r²SCAN_eV": 0.94}, {"from": "free InMe3's C bonded to 3 H and In", "eV": {"r²SCAN": -0.52, "HSE06": -0.51, "PBEsol": -0.54}, "initial-state_part_in_r²SCAN_eV": 1.04, "final-state_part_in_r²SCAN_eV": -1.56}], "in_r²SCAN": {"bader_charge_without_and_with_the_hole_e": [-0.37, -1.2], "species'_gain_of_bader_electrons_with_the_hole": 0.43, "correction_for_the_hole's_images_already_included_eV": 3.48}}, {"line": "Si 2p3/2", "atom": "Si5", "which_is": "surface Si bonded to 3 C, and to C of the species", "atoms_like_it_with_itself": 1, "bond_lengths_ang": {"C": [1.84, 1.9, 1.93], "species C": [1.89]}, "height_over_the_clean_face's_outermost_heavy_atom_ang": 0.1, "binding_energy_eV": {"r²SCAN": 105.03, "HSE06": 105.03, "PBEsol": 105.08}, "shifts": [{"from": "the substrate's own line", "eV": {"r²SCAN": -0.51, "HSE06": -0.53, "PBEsol": -0.49}, "initial-state_part_in_r²SCAN_eV": -0.72, "final-state_part_in_r²SCAN_eV": 0.21}], "in_r²SCAN": {"bader_charge_without_and_with_the_hole_e": [2.76, 1.7], "correction_for_the_hole's_images_already_included_eV": 2.95}}, {"line": "C 1s", "atom": "C6", "which_is": "surface C bonded to 3 Si, and to C of the species", "atoms_like_it_with_itself": 1, "bond_lengths_ang": {"Si": [1.88, 1.9, 1.9], "species C": [1.54]}, "height_over_the_clean_face's_outermost_heavy_atom_ang": 0.0, "binding_energy_eV": {"r²SCAN": 288.16, "HSE06": 288.23, "PBEsol": 288.43}, "shifts": [{"from": "the substrate's own line", "eV": {"r²SCAN": 0.35, "HSE06": 0.33, "PBEsol": 0.33}, "initial-state_part_in_r²SCAN_eV": 0.12, "final-state_part_in_r²SCAN_eV": 0.23}], "in_r²SCAN": {"bader_charge_without_and_with_the_hole_e": [-1.99, -1.97], "correction_for_the_hole's_images_already_included_eV": 2.95}}, {"line": "Si 2p3/2", "atom": "Si7", "which_is": "surface Si bonded to 3 C, and to In of the species", "atoms_like_it_with_itself": 1, "bond_lengths_ang": {"C": [1.82, 1.9, 1.91], "species In": [2.59]}, "height_over_the_clean_face's_outermost_heavy_atom_ang": 0.0, "binding_energy_eV": {"r²SCAN": 104.83, "HSE06": 104.87, "PBEsol": 104.96}, "shifts": [{"from": "the substrate's own line", "eV": {"r²SCAN": -0.7, "HSE06": -0.7, "PBEsol": -0.6}, "initial-state_part_in_r²SCAN_eV": -0.57, "final-state_part_in_r²SCAN_eV": -0.13}], "in_r²SCAN": {"bader_charge_without_and_with_the_hole_e": [2.09, 1.15], "correction_for_the_hole's_images_already_included_eV": 2.98}}, {"line": "C 1s", "atom": "C8", "which_is": "surface C bonded to 3 Si, and to In of the species", "atoms_like_it_with_itself": 1, "bond_lengths_ang": {"Si": [1.78, 1.81, 1.93], "species In": [2.48]}, "height_over_the_clean_face's_outermost_heavy_atom_ang": 0.0, "binding_energy_eV": {"r²SCAN": 288.02, "HSE06": 288.14, "PBEsol": 288.29}, "shifts": [{"from": "the substrate's own line", "eV": {"r²SCAN": 0.21, "HSE06": 0.25, "PBEsol": 0.19}, "initial-state_part_in_r²SCAN_eV": 0.42, "final-state_part_in_r²SCAN_eV": -0.21}], "in_r²SCAN": {"bader_charge_without_and_with_the_hole_e": [-2.58, -2.28], "correction_for_the_hole's_images_already_included_eV": 2.91}}], "agreement_of_the_functionals": {"shifts_whose_sign_they_agree_on": 11, "shifts_whose_sign_they_disagree_on": 0, "their_mean_span": "0.11 eV, or 14% of the shifts' mean size"}, "clean_face's_top_atoms'_binding_energies_in_r²SCAN_eV": ["C bonded to 3 Si, 0.0 Å deep: 287.25", "Si bonded to 3 C, 0.3 Å deep: 105.29", "Si bonded to 4 C, 1.5 Å deep: 105.42", "C bonded to 4 Si, 1.5 Å deep: 287.97"], "structure": {"about": "In Å, with z along the outward normal. The atoms with lines are numbered, and the rest of the species and the slab's nearest atoms follow.", "cell_ang": [[10.652, 0.0, 0.0], [0.0, 10.068, 0.0], [0.0, 0.0, 24.0]], "atoms": ["In1 0.00 0.00 0.00", "C2 -2.75 1.95 0.17", "C3 -4.16 -1.02 -0.29", "C4 0.88 0.69 1.84", "Si5 -3.46 1.42 -1.49", "C6 -3.43 -0.48 -1.55", "Si7 -1.66 -1.16 -1.60", "C8 1.88 -0.41 -1.57", "H 1.17 -0.15 2.46", "H 0.17 1.31 2.38", "H 1.77 1.29 1.62", "H -1.83 2.53 0.08", "H -2.55 1.09 0.81", "H -3.48 2.58 0.67", "H -5.11 -0.50 -0.13", "H -4.40 -2.09 -0.34", "H -3.56 -0.88 0.62", "Si 1.80 1.34 -1.90", "Si 3.47 -1.22 -1.85", "C -1.65 -2.99 -1.61", "C -5.17 2.06 -1.67", "Si -4.29 -1.11 -3.10", "C -0.77 -0.49 -3.15", "Si 0.99 -1.11 -3.13", "C -2.53 2.00 -3.08", "Si -3.21 -3.77 -1.82", "C 0.18 2.03 -1.63", "Si -5.03 3.80 -1.83", "C -4.31 -2.99 -3.10", "Si -0.77 -3.63 -3.07", "C -3.45 -5.50 -1.59", "Si -6.05 1.42 -3.11", "Si -1.65 -1.14 -4.68", "Si -2.55 -6.18 -3.06", "C 3.62 -2.95 -1.66", "C 4.57 -0.47 -3.12", "Si -0.78 1.38 -3.13", "C 2.83 2.05 -3.19", "C 1.90 -0.50 -4.68", "C -3.42 -0.49 -4.66", "C 1.00 -3.00 -3.12"]}, "run_times": ["the ground state of a slab in VASP, in PBEsol and then r²SCAN, with its answer to a field (125 atoms): 440 s on 16 vCPUs (Intel Xeon).", "the ground state of a slab in VASP, in PBEsol and then r²SCAN and then HSE06 (125 atoms): 983 s on 16 vCPUs (Intel Xeon).", "a core hole of a slab in VASP, in PBEsol and then r²SCAN, 8 runs (125 atoms): 237 to 494 s each on 16 vCPUs (AMD EPYC, Intel Xeon).", "a core hole of a slab in VASP, in PBEsol and then r²SCAN and then HSE06, 8 runs (125 atoms): 581 to 899 s each on 16 vCPUs (AMD EPYC, Intel Xeon)."]}